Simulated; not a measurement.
{"formula": "Na2PaIrO6", "space_group": "C2/m", "property": "relaxed structure and formation energy", "method": {"name": "r²SCAN", "program": "The DFT code, and the DFT code for spin–orbit coupling, in r²SCAN's locally collinear form", "known_error": "On compounds of Pa to Cm in our tests, with or without rVV10, it missed over 50 measured formation enthalpies by 0.07 to 0.08 eV per atom and 147 volumes by 2.2% on average. Its competing phases and elements may have used any of our builds. Put on one zero, their energies agreed within 0.13 meV per atom in nine of ten, but about one magnetic run in fifty ended in another state."}, "notes": ["A learned potential took the relaxation's first steps, and DFT finished it. No distortion of lower symmetry was looked for, except any that an order of spins or orbitals brings, so the crystal may be unstable against one.", "The hull is built from a list of measured and predicted phases of these elements, in the same method. Most of those were relaxed by a learned potential and then loosely by DFT, which in a few left the potential's cell as it was.", "In our tests the cohesive energies of 22 transition metals missed by 0.4 eV per atom on average, and a compound carries its elements' errors in proportion.", "In our tests the cohesive energies of Th to Cm missed by up to 1 eV per atom.", "The states at the Fermi level are averaged over about 0.1 eV.", "A label such as O1 counts that element's sites, in the structure's order.", "The formation energy is relative to bcc Na, tetragonal Pa, fcc Ir and O₂ molecules.", "Our list of phases has no other structure of this formula, so none was compared.", "Few compounds of Pa have been made, so a missing competing phase is likelier than usual.", "Protactinium has no stable isotope, so this crystal is radioactive.", "Without a U, r²SCAN can turn an insulating oxide or halide with moments into a metal.", "The magnetic orders were compared without spin–orbit coupling, which is strong on Ir, and can change which is lowest.", "r²SCAN can give a metal moments that are too large, or that the real one lacks, and can choose the wrong order."], "caution": "Some of these results are doubtful; see the notes after them.", "structure": {"cell": {"a": 9.682, "b": 5.754, "c": 5.64, "beta": 124.79}, "sites": [["Na", "4i", 0.2499, 0, 0.7287], ["Pa", "2a", 0, 0, 0], ["Ir", "2d", 0, 0.5, 0.5], ["O", "4i", 0.2671, 0, 0.1713], ["O", "8j", 0.0505, 0.2598, 0.3133]], "relaxed_in": "r²SCAN", "before_relaxation": {"source": "a calculated one from the Alexandria database", "space_group": "R-3", "cell": {"a": 5.723, "c": 14.154}, "sites": [["Na", "6c", 0, 0, 0.2516], ["Pa", "3a", 0, 0, 0], ["Ir", "3b", 0, 0, 0.5], ["O", "18f", 0.0174, 0.438, 0.2466]]}}, "values": {"formation_energy_eV_per_atom": -2.213, "energy_above_hull_meV_per_atom": 56, "cohesive_energy_eV_per_atom": 5.48, "band_gap_eV": 0.0, "states_at_fermi_level_per_eV_per_atom": 0.29, "unenhanced_sommerfeld_coefficient_mJ_per_K2_per_mol_of_atoms": 0.69, "density_g_per_cm3": 7.27, "volume_Å3_per_atom": 12.9, "magnetic_order": "antiferromagnetic", "kind_of_order_is_decided_in_this_method": false, "net_moment_μB_per_formula_unit": 0.0, "formation_energy_with_spin_orbit_eV_per_atom": -2.246, "band_gap_with_spin_orbit_eV": 0.0, "states_at_fermi_level_with_spin_orbit_per_eV_per_atom": 0.18, "dimensions_of_bonding": 3, "is_polar": false, "nearest_neighbours_Å": {"Ir–O": 1.94, "Pa–O": 2.15, "Na–O": 2.41}, "neighbours": {"Na": "12 O (5 at 2.41 to 2.51 and 7 at 2.95 to 3.24 Å) [distorted NaO₁₂ cuboctahedron]", "Pa": "6 O (4 at 2.15 and 2 at 2.18 Å) [PaO₆ octahedron]", "Ir": "6 O (2 at 1.94 and 4 at 1.96 Å) [IrO₆ octahedron]", "O1": "1 Ir at 1.94 Å, 1 Pa at 2.18 Å and 3 Na (1 at 2.41 and 2 at 2.95 Å)", "O2": "1 Ir at 1.96 Å, 1 Pa at 2.15 Å and 4 Na (2 at 2.50 to 2.51 and 2 at 3.16 to 3.21 Å)"}, "shortest_distances_of_other_pairs_Å": {"Na–Ir": 3.33, "Na–Pa": 3.38, "Na–Na": 3.87, "Pa–Ir": 3.98}, "lowest_mixture_of_other_formulas": [{"formula": "NaPa3O8", "space_group": "C2/m", "share_of_atoms": 0.4, "formation_energy_eV_per_atom": -3.708, "structure_is_from": "our own calculations"}, {"formula": "NaIrO3", "space_group": "Cmcm", "share_of_atoms": 0.333, "formation_energy_eV_per_atom": -1.188, "structure_is_from": "the Materials Project"}, {"formula": "Na3IrO4", "space_group": "C2/m", "share_of_atoms": 0.267, "formation_energy_eV_per_atom": -1.464, "structure_is_from": "our own calculations"}], "energy_above_that_mixture_meV_per_atom": 56}, "notes_on_the_results": {"notes": ["The values with spin–orbit coupling rest on a further run, with no atom moved and the spins started along c. All the others leave it out. With Pa to Cm we haven't tested the coupling's effect on the formation energy against measurement, and it can differ much between functionals and between programs. The states vary steeply with energy near the Fermi level, so their average can be far from the density at that level itself.", "The crystal's relaxation began in space group R-3 with 10 atoms in the primitive cell, and didn't keep that symmetry.", "Through its 12 O, Na shares faces with 6 Na, 4 Pa and 4 Ir, and corners with 12 Na. Through its 6 O, Pa shares faces with 8 Na, and corners with 6 Ir. Through its 6 O, Ir shares faces with 8 Na, and corners with 6 Pa.", "The magnetic order is undecided, since the lowest states are too close to rank with confidence.", "Against the structure on which the magnetic orders were first compared, the lowest one's relaxation strains the crystal by up to 1.5% and shifts atoms by up to 0.34 Å.", "It has no gap, as the valence and conduction bands overlap, by at least 0.30 eV.", "With spin–orbit coupling it has no gap, as the valence and conduction bands overlap by at least 0.09 eV. Without it there is none, as they overlap by at least 0.30 eV. The two overlaps come from different k-points, so a change in them needn't all be the coupling's.", "The run with the coupling was started afresh, and also from larger moments. The starts ended within 0.1 meV per atom of each other, and the first is given.", "With spin–orbit coupling, Ir's spin density can point many ways within each atom, and r²SCAN has no unique form for that. The run with it takes the locally collinear form, which follows the spin's direction at each point. The gap and Ir's spin can depend strongly on that choice, and on the code. The projected form, which is the DFT code's default and takes only the spin along one axis, tends to give narrower gaps, and the multicollinear form wider ones. None is known to be the most accurate. We haven't tested this form's energies or densities of states against another code."]}, "run_times": {"relaxation_and_ground_state": ["The learned potential PET-MAD, first guess at the structure, which DFT may not use (10 atoms): 17 s on 4 vCPUs (Intel Xeon).", "r²SCAN single point, 9 runs (10 atoms): from 5 s (5×5×5 k-mesh, light settings) to 15 s (256 k-points, spin-polarised, light settings) on 4 vCPUs, summing to 78 s.", "r²SCAN single point, 7 runs (spin-polarised): from 9 s (20 atoms, 81 k-points, light settings) to 62 s (40 atoms, 64 k-points, light settings) on 16 vCPUs, summing to 2.4 min.", "r²SCAN relaxation, 9 runs (spin-polarised): from 19 s (10 atoms, 7×7×7 k-mesh, 7 steps) to 12 min (40 atoms, 256 k-points, 9 steps) on 16 vCPUs (Intel Xeon), summing to 29 min.", "r²SCAN single point with band energies, 3 runs (20 atoms, 512 k-points, spin-polarised): from 48 s (bands at 45 k-points) to 2.4 min (bands at 436 k-points) on 16 vCPUs, summing to 4.8 min.", "r²SCAN single point with band energies (20 atoms, 75 k-points, bands at 15 k-points, with the density of states on a finer mesh, spin-polarised): 2.2 min on 16 vCPUs (Intel Xeon).", "r²SCAN+SOC single point with band energies, 2 runs (20 atoms, 75 k-points, bands at 15 k-points, with a search for the band edges over many further k-points, with the density of states on a finer mesh): 5.8 to 7.7 min each on 16 vCPUs (Intel Xeon).", "Together these used 14 vCPU-hours."]}}